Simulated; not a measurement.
{"formula": "Cd7ZnTe8", "space_group": "F-43m", "property": "band gap's change with temperature", "method": {"name": "the non-adiabatic theory of Allen, Heine and Cardona, with r²SCAN's electrons and harmonic phonons from displaced atoms in a supercell, and a learned potential's thermal expansion", "program": "VASP 6.6.1, with our DFT code for the Born charges, the electronic permittivity and the expansion's effect on the gap; UPET 0.3.1 for the learned potentials; phonopy 4.13.0 to test the phonons; and our own scripts for the force constants, the longest polar waves, Fröhlich's estimate and the expansion", "known_error": "In our tests on tetrahedral group IV, III–V and II–VI semiconductors, 12 slopes near 300 K were typically 12% off measurement, mostly too gentle, and 15 zero-point shifts 40% off (most against the values in Miglio et al., arXiv:2011.12765), mostly too large in size, but other crystals may err far more: in LiH the method missed nearly all of the gap's measured fall from 0 to 300 K."}, "notes": ["Each shift, and each change of the cell, is from the static crystal, whose atoms are at rest. A band edge's shift is positive upward in energy. The edges' wave vectors are the ground state's, and a real or warm crystal may order its valleys otherwise. Excitons, spin–orbit coupling and the phonons' anharmonicity are left out.", "The thermal expansion is by the quasi-harmonic approximation to first order, in the learned potential PET-OMAD, on a structure that the potential relaxed and DFT didn't. Its strains are put on the cell that is given, and DFT gives their effect on the gap.", "Such potentials' expansions are typically 10 to 20% off measurement, and sometimes far more.", "The phonons were calculated in one supercell, of 64 atoms and with one wave vector for its electrons, and interpolated to a mesh of 8×8×8, with a correction for longer polar waves.", "The interpolation has the atoms' dipoles but not their quadrupoles, which overstates the piezoelectric coupling to sound, and can steepen the gap's fall by a few hundredths of a meV/K.", "With Te, spin–orbit coupling can change an edge and its shift.", "The vibrations are calculated without rVV10, in the cell that was relaxed with it.", "Fröhlich's binding, αħω, is what the field of the polar phonons alone would give a carrier at its band edge, and is only for comparison. Its mass is the square of the mean of √m over directions and over the edge's bands, a polar phonon's energy from the edge.", "The gap at 300 K is the ground state's gap without spin–orbit coupling plus the shift, so it has that gap's error.", "The remaining notes are on the crystal's structure and ground state.", "Without spin–orbit coupling, a narrow gap in r²SCAN+rVV10 of a compound of Sb, Te, Hg or Tl can be too wide as well as too narrow.", "With spin–orbit coupling a gap in r²SCAN+rVV10 is usually too narrow, so it needn't be nearer the real one than the gap without."], "caution": "The crystal's structure or ground state is in some doubt; see the notes after the results.", "values": {"slope_at_300_K_meV_per_K": -0.31, "zero_point_shift_meV": -47, "shift_at_300_K_meV": -120, "change_from_0_to_300_K_meV": -73, "band_gap_at_300_K_in_r²SCAN+rVV10_eV": 1.07, "by_vibrations_at_a_fixed_lattice": {"slope_at_300_K_meV_per_K": -0.26, "zero_point_shift_meV": -38, "shift_at_300_K_meV": -101}, "by_thermal_expansion": {"slope_at_300_K_meV_per_K": -0.05, "zero_point_shift_meV": -10, "shift_at_300_K_meV": -19}, "valence_edge_at_a_fixed_lattice": {"slope_at_300_K_meV_per_K": 0.14, "zero_point_shift_meV": 22, "shift_at_300_K_meV": 55}, "conduction_edge_at_a_fixed_lattice": {"slope_at_300_K_meV_per_K": -0.12, "zero_point_shift_meV": -16, "shift_at_300_K_meV": -46}, "frohlich_coupling": {"hole": 0.71, "electron": 0.29}, "frohlich_binding_meV": {"hole": 15, "electron": 6}, "frohlich_mass_m_e": {"hole": 0.57, "electron": 0.096}, "mean_electronic_permittivity": 7.6, "mean_static_permittivity": 10.5, "mean_polar_phonon_meV": 21, "mean_phonon_meV": 13, "rms_displacement_along_one_axis_pm": {"Zn": {"0 K": 5.3, "300 K": 14.1}, "Cd": {"0 K": 4.8, "300 K": 15.1}, "Te": {"0 K": 4.2, "300 K": 12.8}}, "volume_change_in_a_learned_potential_percent": {"0 K": 0.3, "300 K": 0.6}}, "structure": {"cell": {"a": 12.924}, "sites": [["Cd", "4a", 0, 0, 0], ["Cd", "24g", 0.0015, 0.25, 0.25], ["Zn", "4b", 0.5, 0.5, 0.5], ["Te", "16e", 0.3804, 0.3804, 0.3804], ["Te", "16e", 0.8749, 0.8749, 0.8749]], "relaxed_in": "r²SCAN+rVV10", "starting_structure": "an ordered model of a disordered alloy, made by putting other elements into a structure from the Materials Project or the Crystallography Open Database and relaxing it with the learned potential PET-OMat"}, "ground_state": {"method": "r²SCAN+rVV10", "program": "our DFT code", "energy_above_hull_meV_per_atom": 7, "band_gap_eV": 1.19, "band_gap_with_spin_orbit_eV": 0.93, "magnetic_order": "none"}, "notes_on_the_results": {"notes": ["A second learned potential, PET-MAD, gives its own expansion, likewise of a structure that it relaxed, which moves the gap by −10 meV at 0 K and −29 meV at 300 K, with a slope of −0.087 meV/K.", "Halving that mesh moves the shifts at 0 and 300 K by 17 and 8 meV, and the slope by 0.04 meV/K.", "In VASP's runs for the vibrations, the gap between the wave vectors of the ground state's edges is 1.22 eV before any shift.", "The remaining notes are on the crystal's structure and ground state.", "The ground state's band edges weren't searched for again with spin–orbit coupling, so its gap with that may be too wide."]}, "run_times": {"this_property": ["Our DFT code, r²SCAN single point (16 atoms, 4×4×4 k-mesh): 21 s on 4 vCPUs (AMD EPYC).", "Our DFT code, r²SCAN DFPT permittivity and Born charges with their ground state (16 atoms, 4×4×4 k-mesh, 4×4×4 k-mesh for the density and further k-points of its own for the field's response): 60 s on 16 vCPUs (AMD EPYC).", "The learned potential PET-OMAD, relaxation, and quasi-harmonic phonons in supercells (16-atom unit cell): 79 s on 4 vCPUs (AMD EPYC).", "Our DFT code, r²SCAN+rVV10 single point, 7 runs (16 atoms, 4×4×4 k-mesh): 16 to 22 s each on 4 vCPUs (AMD EPYC), summing to 2.1 min.", "Our DFT code, r²SCAN+rVV10 single point with band energies, 7 runs (16 atoms, 16 k-points, bands at 8 k-points): 14 to 18 s each on 4 vCPUs (AMD EPYC), summing to 1.9 min.", "The learned potential PET-MAD, relaxation, and quasi-harmonic phonons in supercells (16-atom unit cell): 1.8 min on 4 vCPUs (AMD EPYC)."]}}